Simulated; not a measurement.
{"formula": "K2HI2O6Cl", "space_group": "Pca2_1", "property": "spin–orbit splittings at the band edges", "method": {"name": "r²SCAN with spin–orbit coupling", "program": "dft", "known_error": "In our tests on 11 semiconductors with no atom heavier than tellurium, r²SCAN's split-off energies were typically 5% under the measured ones (in Carrier and Wei, arXiv:cond-mat/0403409), while its gaps are usually too narrow, and its spin splittings have had only one test against measurement (Sakano et al., arXiv:1205.3005)."}, "notes": ["The bands, and so the gap, were made self-consistent with spin–orbit coupling, with no atom moved.", "Coordinates of k are in the reciprocal axes of the conventional cell.", "The remaining notes are on the crystal's structure and ground state.", "The gap in r²SCAN is typically 20 to 30% too narrow, by our tests."], "structure": {"cell": {"a": 15.07, "b": 6.55, "c": 8.596}, "sites": [["K", "4a", 0.0169, 0.0226, 0], ["K", "4a", 0.2331, 0.5604, 0.0103], ["H", "4a", 0.1034, 0.2858, 0.7366], ["I", "4a", 0.0359, 0.4996, 0.2647], ["I", "4a", 0.2178, 0.0622, 0.2721], ["Cl", "4a", 0.1246, 0.7783, 0.7276], ["O", "4a", 0.038, 0.2623, 0.7255], ["O", "4a", 0.0559, 0.4438, 0.0632], ["O", "4a", 0.1137, 0.1876, 0.3321], ["O", "4a", 0.1299, 0.6595, 0.3057], ["O", "4a", 0.1939, 0.0139, 0.0702], ["O", "4a", 0.2135, 0.2882, 0.7545]], "relaxed_in": "r²SCAN", "starting_structure": "a calculated one from the Materials Project"}, "values": {"r²SCAN_gap_without_the_coupling_eV": 3.54, "r²SCAN_gap_with_the_coupling_eV": 3.46, "valence_top_at": "near k = (0.08, 0, 0)", "conduction_bottom_at": "near k = (0.08, 0, 0)", "valence_spin_splitting_meV": 8, "valence_spin_splitting_coefficient_α_eV_Å": 0.12, "conduction_spin_splitting_meV": 13, "conduction_spin_splitting_coefficient_α_eV_Å": 0.18}, "ground_state": {"method": "r²SCAN", "program": "dft", "energy_above_hull_meV_per_atom": 0, "magnetic_order": "none"}, "notes_on_the_results": {"notes": ["Without the coupling, neither edge is a threefold level that lies clear of the other bands, so no split-off energy is given.", "Spins at the valence edge: the band's two branches lie 8.2 meV apart. The edge lies 0.035 Å⁻¹ from Γ, where time reversal makes them meet, and under 1 meV higher than the band there. Near Γ they part by 2αk, with a linear coefficient α of 0.12 eV Å along [1 0 0] and next to nothing across it. The spins keep mostly to one axis, along [0 1 0]. Their component along it makes up 100% of their squared length, with each direction of k weighted by its splitting squared. Rashba's pattern makes up 51% of the spins' squared length, with the same weights.", "Spins at the conduction edge: the band's two branches lie 13 meV apart. The edge lies 0.035 Å⁻¹ from Γ, where time reversal makes them meet, and 2.4 meV lower than the band there. Near Γ they part by 2αk, with a linear coefficient α of 0.18 eV Å along [1 0 0], 0.08 along [0 1 0], and next to nothing at right angles to both. The spins mix Rashba's pattern with Dresselhaus's. Their component along any one axis makes up at most 87% of their squared length, with each direction of k weighted by its splitting squared. Rashba's pattern makes up 83% of the spins' squared length, with the same weights."]}, "run_times": {"this_property": ["r²SCAN+SOC single point with band energies (48 atoms, 12 k-points, with a search for the band edges over many further k-points): 7.8 min on 16 vCPUs (Intel Xeon)."]}}